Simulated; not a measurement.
{"formula": "MnFe3Te4", "space_group": "Cm", "property": "relaxed structure and formation energy", "method": {"name": "r²SCAN", "program": "dft", "known_error": "On compounds other than oxides and halides in our tests, it missed measured formation enthalpies by 0.06 eV per atom and volumes by 1.6% on average. Its competing phases and elements may have used any of our builds. Put on one zero, their energies agreed within 0.13 meV per atom in nine of ten, but about one magnetic run in fifty ended in another state."}, "notes": ["The values with spin–orbit coupling rest on a further run, with no atom moved and the spins started along c. All the others leave it out.", "The hull is built from a list of measured and predicted phases of these elements, in the same method. Most of those were relaxed by a learned potential and then loosely by DFT, which in a few left the potential's cell as it was.", "In our tests the cohesive energies of 22 transition metals missed by 0.4 eV per atom on average, and a compound carries its elements' errors in proportion.", "A label such as Fe1 counts that element's sites, in the structure's order.", "Our list of phases has no other structure of this formula, so none was compared.", "Its gap is called direct or indirect in the zone of the magnetic cell, which is twice as large as the crystal's primitive cell and folds its bands.", "r²SCAN's large moments can open a gap in a chalcogenide or pnictide of Fe, Co or Ni that is really a metal, as FeSe is, though a real gap may also be over twice as wide.", "r²SCAN can choose the wrong magnetic order, or give one to a crystal that really has none."], "caution": "Some of these results are doubtful; see the notes after them.", "structure": {"cell": {"a": 8.335, "b": 8.451, "c": 6.155, "beta": 91.94}, "sites": [["Mn", "2a", 0, 0, 0], ["Fe", "2a", 0.0187, 0, 0.5086], ["Fe", "4b", 0.2696, 0.2561, 0.0052], ["Te", "2a", 0.2694, 0, 0.2554], ["Te", "2a", 0.7511, 0, 0.2734], ["Te", "4b", 0.0135, 0.2598, 0.742]], "relaxed_in": "r²SCAN", "before_relaxation": {"source": "a guess, made by putting other elements into a known structure and scaling its cell", "space_group": "P-43m", "cell": {"a": 5.78}, "sites": [["Fe", "3c", 0, 0.5, 0.5], ["Mn", "1b", 0.5, 0.5, 0.5], ["Te", "4e", 0.2584, 0.2584, 0.2584]]}}, "values": {"formation_energy_eV_per_atom": -0.145, "energy_above_hull_meV_per_atom": 107, "cohesive_energy_eV_per_atom": 3.43, "band_gap_eV": 0.23, "gap_is_direct": false, "least_direct_gap_eV": 0.36, "density_g_per_cm3": 5.62, "volume_Å3_per_atom": 27.08, "magnetic_order": "antiferromagnetic", "kind_of_order_is_decided_in_this_method": false, "net_moment_μB_per_formula_unit": 0.0, "formation_energy_with_spin_orbit_eV_per_atom": -0.137, "band_gap_with_spin_orbit_eV": 0.22, "dimensions_of_bonding": 3, "is_polar": true, "nearest_neighbours_Å": {"Fe–Te": 2.62, "Mn–Te": 2.7}, "neighbours": {"Mn": "4 Te (1 at 2.70, 2 at 2.71 and 1 at 2.72 Å) and 6 Fe at 2.82 to 3.13 Å [MnTe₄ tetrahedron, angles 106 to 114°]", "Fe1": "4 Te (3 at 2.62 and 1 at 2.65 Å) and 2 Mn at 3.03 and 3.13 Å [FeTe₄ tetrahedron, angles 106 to 114°]", "Fe2": "4 Te (1 at 2.64, 2 at 2.65 and 1 at 2.66 Å) and 2 Mn at 2.82 and 3.12 Å [FeTe₄ tetrahedron, angles 104 to 119°]", "Te1": "3 Fe (1 at 2.65 and 2 at 2.66 Å) and 1 Mn at 2.70 Å", "Te2": "3 Fe (1 at 2.62 and 2 at 2.65 Å) and 1 Mn at 2.72 Å", "Te3": "3 Fe (1 at 2.62, 1 at 2.64 and 1 at 2.65 Å) and 1 Mn at 2.71 Å"}, "lowest_mixture_of_other_formulas": [{"formula": "FeTe", "space_group": "Cmme", "share_of_atoms": 0.75, "formation_energy_eV_per_atom": -0.134, "structure_is_from": "the Materials Project"}, {"formula": "MnTe", "space_group": "P4/nmm", "share_of_atoms": 0.25, "formation_energy_eV_per_atom": -0.607, "structure_is_from": "our own calculations"}], "energy_above_that_mixture_meV_per_atom": 107}, "notes_on_the_results": {"notes": ["DFT reaches this structure both by itself and after a learned potential has taken the relaxation's first steps. No distortion of lower symmetry was looked for, except any that an order of spins or orbitals brings, so the crystal may be unstable against one.", "The crystal's relaxation began in space group P-43m with 8 atoms in the primitive cell, and didn't keep that symmetry.", "Through its 4 Te, Mn shares edges with 6 Fe. Through its 4 Te, each Fe shares edges with 2 Mn, and corners with 8 Fe (Fe–Te–Fe 102 to 111°).", "The formation energy is relative to antiferromagnetic δ-Mn (lower in r²SCAN than its usual form), ferromagnetic bcc Fe and trigonal Te.", "The MnTe in the mixture lies 49 meV per atom below its usual form, which is in space group P6_3/mmc (COD 1537607).", "The magnetic order is undecided, since the states that were compared may fill their orbitals differently.", "Spin–orbit coupling changes the gap by at most a third, and on average narrows the direct gaps by under a third of the least one, so the bands are taken not to be inverted by it."]}, "run_times": {"relaxation_and_ground_state": ["The learned potential PET-OMat, first guess at the structure, which DFT may not use (8 atoms): 13 s on 4 vCPUs (Intel Xeon).", "r²SCAN single point, 11 runs (8 atoms, spin-polarised): from 12 s (5×5×5 k-mesh, light settings) to 36 s (500 k-points) on 4 vCPUs (AMD EPYC), summing to 3.8 min.", "r²SCAN single point, 9 runs (16 atoms, spin-polarised): from 11 s (128 k-points, light settings) to 90 s (192 k-points) on 16 vCPUs (AMD EPYC), summing to 6.1 min.", "r²SCAN relaxation, 4 runs (spin-polarised): from 20 s (8 atoms, 500 k-points, 5 steps) to 2.2 min (16 atoms, 96 k-points, 8 steps) on 16 vCPUs (AMD EPYC), summing to 4.0 min.", "r²SCAN relaxation (8 atoms, 5×5×5 k-mesh, spin-polarised, 4 steps): 25 s on 4 vCPUs (AMD EPYC).", "r²SCAN single point, 5 runs (8 atoms, spin-polarised, light settings): from 35 s to 72 s (both of those: 256 k-points) on 4 vCPUs (AMD EPYC), summing to 4.0 min.", "r²SCAN single point with band energies, 4 runs (16 atoms, spin-polarised): from 31 s (36 k-points, bands at 15 k-points) to 2.0 min (96 k-points, bands at 121 k-points) on 16 vCPUs (AMD EPYC), summing to 4.9 min.", "r²SCAN+SOC single point with band energies, 2 runs (16 atoms, 36 k-points): 11 min (bands at 15 k-points) and 54 min (with a search for the band edges over many further k-points) on 16 vCPUs (AMD EPYC).", "Together these used 22 vCPU-hours."]}}